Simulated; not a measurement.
{"formula": "KPbPmBr6", "space_group": "P-31c", "property": "band gap", "method": {"name": "HSE06, without phonons or spin–orbit coupling, but for the values that name the coupling", "program": "Our DFT code (and our DFT code for the ground state's spin–orbit coupling)", "known_error": "In our tests on ten halides of Tl or Pb, HSE06 without spin–orbit coupling missed the measured gap by 0.3 eV on average, either way."}, "notes": ["HSE06's band edges were sought on its k-mesh, at points where the ground state's bands lie at or near their edges, and where its own levels pointed to a narrower gap. So a place that symmetry doesn't fix is usually taken from those bands, and is only rough.", "Real 4f levels can lie within the gap, and absorb light below it.", "In our tests on five halides of Tl or Pb, HSE06's gap with the coupling was 0.4 to 1.0 eV narrower than the measured one.", "Coordinates of k are in the reciprocal axes of the conventional cell.", "The remaining notes are on the crystal's structure and ground state.", "Pm is calculated as trivalent, with its 4f electrons held in the core, so their moment and levels are left out. Its PAW file is pslibrary's, regenerated with an added f projector that was set by agreement with VASP."], "values": {"band_gap_eV": 5.03, "gap_type": "indirect", "valence_top_at": "near k = (0.36, −0.18, 0.11)", "conduction_bottom_at": "near k = (0.24, 0.23, 0.41)", "least_direct_gap_eV": 5.06, "least_direct_gap_at": "near k = (0.43, −0.21, 0.23)", "band_gap_with_spin_orbit_eV": 4.27, "least_direct_gap_with_spin_orbit_eV": 4.3}, "structure": {"cell": {"a": 7.616, "c": 13.434}, "sites": [["K", "2b", 0, 0, 0], ["Pb", "2c", "1/3", "2/3", 0.25], ["Pm", "2d", "2/3", "1/3", 0.25], ["Br", "12i", 0.0146, 0.3695, 0.6268]], "relaxed_in": "r²SCAN+rVV10", "starting_structure": "a calculated one from the Alexandria database"}, "ground_state": {"method": "r²SCAN+rVV10", "program": "Our DFT code, and our DFT code for spin–orbit coupling", "energy_above_hull_meV_per_atom": 50, "band_gap_eV": 4.44, "band_gap_with_spin_orbit_eV": 3.67, "magnetic_order_without_4f_moments": "none"}, "notes_on_the_results": {"notes": ["At their nearest, the two edges' k-points lie 0.25 Å⁻¹ apart.", "The gap with spin–orbit coupling is HSE06's, less the 0.76 eV that the coupling takes from the gap in r²SCAN+rVV10 on this structure. That is only an estimate. The least direct gap with it is estimated in the same way. HSE06 itself wasn't run with the coupling, which the build that ran it can't add with 4f electrons in the core.", "The remaining notes are on the crystal's structure and ground state.", "The earlier builds can't add it with PAW files that hold 4f electrons in the core. The two runs' gaps are 3.68 eV with the coupling and 4.44 eV without it, and the gap that is given adds that change to the ground state's own."]}, "run_times": {"this_property": ["Our DFT code, HSE06 single point with band energies (18 atoms, 12 k-points, bands at 5 k-points): 3.2 min on 16 vCPUs (Intel Xeon)."]}}